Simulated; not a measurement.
{"material": "ZrO2 with Sb on 6.25% of the cation sites and compensating vacancies on 1.56% of the O sites, stress-free", "wanted": "its permittivity, stiffness and piezoelectric constants", "series": ["ZrO2 with 2 X on cation sites and 1 anion vacancy, in a cell of 32 formula units, stress-free: the element X changes", "Fluorite oxides with 2 Sb on cation sites and 1 anion vacancy, in a cell of 32 formula units, stress-free: the host changes", "ZrO2 with 2n Sb on cation sites and n anion vacancies, in a cell of 32 formula units, stress-free: the number n changes"], "method": "Plane-wave PAW DFT in our DFT code, at 0 K, in a neutral periodic cell of 32 formula units, Zr30Sb2O63, with a smooth cutoff centred at 570 eV (510 in HSE06). Structures were searched with the learned potential PET-MAD, and relaxed on the forces of r²SCAN+rVV10. The cations are in one fixed quasi-random arrangement. Vacancies and guest anions are on the lowest sites that a search of each stress-free phase found. The search for the tetragonal phase leans against forms in which Hf and Zr lose their eighth bond, so such a form can lie lower. The cell's edges are relaxed and its angles held, but for the monoclinic one. Values in r²SCAN, PBEsol, LDA and HSE06 are each relaxed again in that functional, on its own lattice. Gaps are between the last filled and the first empty level on four k-points that include Γ, after a search for lower electronic states. Optical permittivities and Born charges are by perturbation theory, on k-points that our DFT code refines. The ions' harmonic response, the stiffness and the Berry phases are by finite differences on the k-point (¼, ¼, ¼), and in HSE06 on those four points.", "definitions": "Permittivities are relative and at fixed strain, stiffnesses are at fixed field, and piezoelectric constants are the proper ones. All are those of one domain, with no part from moving walls, hopping defects or a change of phase. Axes 1, 2 and 3 are x, y and z, which lie along or near each cell's a, b and c. In the polar phase a is the long axis, and c points along the polarisation as counted from the fluorite structure. The tetragonal phase has a cell like the fluorite's, and its fourfold axis is that of its largest shift, which is usually a. d33f is along c, with the plane across it clamped. A mean is a third of the trace. The effective polar frequency is that at which one vibration with all the Born charges' strength would give the ions' part of the permittivity. The shifts are means along axis 3, for a field or a strain along it, and linearity is tested only there. Coordinations are Hoppe's effective ones.", "known_errors": ["Mean errors of r²SCAN+rVV10 against measurements at room temperature, with marks that were set beforehand: monoclinic and polar fluorites' static permittivity, 17% on 4 values (mark 25%); bulk yttria-stabilised zirconia's static permittivity, 21% on 4 values (mark 20%) and 44% on 1 change with doping, which misses; doped tetragonal and cubic films' static permittivity, 41% on 6 values (mark 25%), which misses; yttria-stabilised zirconia's optical permittivity, 9% on 1 value (mark 10%).", "For HfO2 and its alloys alone, the sizes were off by these amounts: static permittivity −31 to +145% (8 values).", "For ZrO2 and its alloys alone, the sizes were off by these amounts: static permittivity −11 to +27% (6 values); optical permittivity +9% (1 value).", "Laboratories differ by up to about half on these permittivities. Stiffnesses, piezoelectric constants, strained films and uncompensated vacancies weren't checked against measurements.", "Against denser k-meshes, in one or two doped cells, the semilocal permittivities, stiffnesses and e33 moved by 0.2% at most, and the shears' e by under 2%, but the one k-point splits tetragonal HfO2's two equal principal values by up to 6%.", "In 16 polar cells VASP, along our DFT code's patterns of shifts, differed on average by 2.9% in the ions' part of ε33, 3.7% in e33 and 0.6% in C33.", "In 3 doped hafnias, the standard deviation between two or three quasi-random arrangements was 0 to 2% in the monoclinic phase's mean static permittivity, 1 to 5% in the polar one's, 18 to 39% in the tetragonal one's and 7 to 43% in e33.", "In 5 doped zirconias, the standard deviation between two or three quasi-random arrangements was 0 to 1% in the monoclinic phase's mean static permittivity, 1 to 10% in the polar one's, 2 to 7% in the tetragonal one's and 3 to 32% in e33."], "doubts": ["Some of these results are doubtful; see the notes after them."], "phases": {"polar orthorhombic (Pca2₁)": {"mean_static_permittivity": {"r²SCAN+rVV10": 25.9, "r²SCAN": 26.7, "PBEsol": 27.3, "LDA": 25.5, "HSE06": 25.7}, "static_permittivity_11_22_33": {"r²SCAN+rVV10": [22.9, 27.3, 27.4], "r²SCAN": [23.5, 28.4, 28.2], "PBEsol": [24.1, 29.3, 28.5], "LDA": [22.7, 27.3, 26.7], "HSE06": [22.7, 27.2, 27.3]}, "mean_optical_permittivity": {"r²SCAN+rVV10": 5.18, "r²SCAN": 5.15, "PBEsol": 5.67, "LDA": 5.66, "HSE06": 4.78}, "e33_C_per_m2": {"r²SCAN+rVV10": -1.37, "r²SCAN": -1.2, "PBEsol": -1.33, "LDA": -1.56, "HSE06": -1.14}, "e31_C_per_m2": {"r²SCAN+rVV10": -1.58, "r²SCAN": -1.78, "PBEsol": -1.49, "LDA": -1.18, "HSE06": -1.84}, "e32_C_per_m2": {"r²SCAN+rVV10": -1.67, "r²SCAN": -1.63, "PBEsol": -1.65, "LDA": -1.61, "HSE06": -1.56}, "e15_C_per_m2": {"r²SCAN+rVV10": -0.28, "r²SCAN": -0.33, "PBEsol": -0.28, "LDA": -0.2, "HSE06": -0.36}, "e24_C_per_m2": {"r²SCAN+rVV10": 0.69, "r²SCAN": 0.7, "PBEsol": 0.73, "LDA": 0.73, "HSE06": 0.61}, "d33_pm_per_V": {"r²SCAN+rVV10": -2.1, "r²SCAN": -1.4, "PBEsol": -2.1, "LDA": -3.1, "HSE06": -1.2}, "d31_pm_per_V": {"r²SCAN+rVV10": -2.7, "r²SCAN": -4.0, "PBEsol": -2.5, "LDA": -0.9, "HSE06": -4.4}, "d32_pm_per_V": {"r²SCAN+rVV10": -3.0, "r²SCAN": -2.8, "PBEsol": -3.1, "LDA": -3.1, "HSE06": -2.4}, "d15_pm_per_V": {"r²SCAN+rVV10": -3.4, "r²SCAN": -4.3, "PBEsol": -3.6, "LDA": -2.4, "HSE06": -4.8}, "d24_pm_per_V": {"r²SCAN+rVV10": 8.4, "r²SCAN": 8.6, "PBEsol": 9.4, "LDA": 8.9, "HSE06": 7.3}, "d33f_pm_per_V": {"r²SCAN+rVV10": -3.96, "r²SCAN": -3.42, "PBEsol": -3.95, "LDA": -4.49, "HSE06": -3.14}, "C11_C22_C33_GPa": {"r²SCAN+rVV10": [345, 349, 344], "r²SCAN": [325, 348, 348], "PBEsol": [336, 340, 336], "LDA": [370, 357, 345], "HSE06": [323, 362, 361]}, "C23_C13_C12_GPa": {"r²SCAN+rVV10": [115, 104, 137], "r²SCAN": [115, 97, 127], "PBEsol": [115, 105, 135], "LDA": [122, 120, 153], "HSE06": [117, 94, 125]}, "C44_C55_C66_GPa": {"r²SCAN+rVV10": [83, 83, 112], "r²SCAN": [82, 77, 107], "PBEsol": [78, 78, 107], "LDA": [83, 86, 116], "HSE06": [85, 76, 108]}, "Hill_bulk_and_shear_moduli_GPa": {"r²SCAN+rVV10": [194, 100], "r²SCAN": [188, 97], "PBEsol": [191, 95], "LDA": [206, 101], "HSE06": [190, 99]}, "gap_eV": {"r²SCAN+rVV10": 2.52, "r²SCAN": 2.6, "PBEsol": 2.2, "LDA": 2.12, "HSE06": 3.35}, "lattice_constants_A": {"r²SCAN+rVV10": [5.298, 5.069, 5.099], "r²SCAN": [5.313, 5.082, 5.115], "PBEsol": [5.281, 5.06, 5.09], "LDA": [5.236, 5.025, 5.049], "HSE06": [5.296, 5.068, 5.102]}, "what_explains_them_in_r²SCAN+rVV10": {"volume_per_cation_site_A3": 34.23, "density_g_per_cm3": 6.045, "by_element": {"Sb": {"coordination": 4.9, "bond_A": 2.164, "bader_charge_e": 2.02, "mean_born_charge_e": 4.45, "shift_against_O_pm_per_MV_per_cm": 0.99, "shift_against_O_pm_per_percent_of_strain": -1.74}, "Zr": {"coordination": 6.6, "bond_A": 2.144, "bader_charge_e": 2.69, "mean_born_charge_e": 5.39, "shift_against_O_pm_per_MV_per_cm": 0.9, "shift_against_O_pm_per_percent_of_strain": -1.07}, "O": {"coordination": 3.4, "bond_A": 2.144, "bader_charge_e": -1.34, "mean_born_charge_e": -2.71}}, "largest_shear_stress_that_the_held_shape_leaves_GPa": 0.3, "anions'_mean_polar_shift_A": 0.273, "vacancies'_and_guest_anions'_sites": [{"what": "anion vacancy", "bonded_sites": ["Sb", "Zr", "Zr"], "nearest_dopant_A": 2.0}], "effective_polar_frequency_per_cm": 299, "ions'_part_of_the_permittivity_33": {"linear": 22.3, "between fields of ±1 MV/cm": 22.3}, "with_the_ions_clamped": {"e33_C_per_m2": 0.66, "C33_GPa": 405}, "ions'_part_of_e33_C_per_m2": {"linear": -2.03, "between strains of ±0.5%": -2.03}}, "second_code": {"method": "VASP 6.6.1, in r²SCAN+rVV10 at 600 eV on a shifted 2×2×2 k-mesh, from its own forces, stresses and Berry phases at our DFT code's structure, with the ions free only along our DFT code's patterns of shifts", "no_result": "VASP's electrons didn't converge."}}, "tetragonal (P4₂/nmc)": {"mean_static_permittivity": {"r²SCAN+rVV10": 38.8, "r²SCAN": 39.3, "PBEsol": 41.1, "LDA": 39.5, "HSE06": 36.5}, "static_permittivity's_principal_values": {"r²SCAN+rVV10": [23.1, 44.5, 48.7], "r²SCAN": [23.4, 43.9, 50.6], "PBEsol": [24.6, 47.4, 51.4], "LDA": [24.4, 43.8, 50.3], "HSE06": [23.3, 39.9, 46.3]}, "mean_optical_permittivity": {"r²SCAN+rVV10": 5.17, "r²SCAN": 5.14, "PBEsol": 5.67, "LDA": 5.75, "HSE06": 4.79}, "Hill_bulk_and_shear_moduli_GPa": {"r²SCAN+rVV10": [176, 64]}, "gap_eV": {"r²SCAN+rVV10": 3.21, "r²SCAN": 3.28, "PBEsol": 2.87, "LDA": 2.71, "HSE06": 4.13}, "lattice_constants_A": {"r²SCAN+rVV10": [5.226, 5.109, 5.097], "r²SCAN": [5.249, 5.123, 5.108], "PBEsol": [5.204, 5.097, 5.087], "LDA": [5.12, 5.053, 5.047], "HSE06": [5.229, 5.107, 5.092]}, "share_of_Hf_and_Zr_with_eight_bonds_of_those_that_vacancies_allow": {"r²SCAN+rVV10": 0.76, "r²SCAN": 0.65, "PBEsol": 0.72, "LDA": 0.99, "HSE06": 0.53}, "what_explains_them_in_r²SCAN+rVV10": {"volume_per_cation_site_A3": 34.02, "density_g_per_cm3": 6.082, "by_element": {"Sb": {"coordination": 4.1, "bond_A": 2.098, "bader_charge_e": 2.01, "mean_born_charge_e": 4.29, "shift_against_O_pm_per_MV_per_cm": 1.41}, "Zr": {"coordination": 6.5, "bond_A": 2.147, "bader_charge_e": 2.69, "mean_born_charge_e": 5.44, "shift_against_O_pm_per_MV_per_cm": 1.66}, "O": {"coordination": 3.3, "bond_A": 2.147, "bader_charge_e": -1.35, "mean_born_charge_e": -2.73}}, "largest_shear_stress_that_the_held_shape_leaves_GPa": 0.7, "anions'_mean_tetragonal_shift_along_a_b_c_A": [0.27, 0.06, 0.01], "vacancies'_and_guest_anions'_sites": [{"what": "anion vacancy", "bonded_sites": ["Sb", "Zr", "Zr", "Zr"], "nearest_dopant_A": 2.1}], "effective_polar_frequency_per_cm": 236, "ions'_part_of_the_permittivity_33": {"linear": 40.4, "between fields of ±1 MV/cm": 40.7}}}, "monoclinic (P2₁/c)": {"mean_static_permittivity": {"r²SCAN+rVV10": 20.9, "r²SCAN": 21.1, "PBEsol": 21.8, "LDA": 20.7, "HSE06": 20.1}, "static_permittivity's_principal_values": {"r²SCAN+rVV10": [17.7, 22.0, 23.1], "r²SCAN": [18.1, 22.1, 23.1], "PBEsol": [18.5, 22.8, 24.1], "LDA": [17.5, 21.6, 23.0], "HSE06": [17.6, 20.8, 21.9]}, "mean_optical_permittivity": {"r²SCAN+rVV10": 5.02, "r²SCAN": 4.97, "PBEsol": 5.46, "LDA": 5.47, "HSE06": 4.6}, "Hill_bulk_and_shear_moduli_GPa": {"r²SCAN+rVV10": [152, 86]}, "gap_eV": {"r²SCAN+rVV10": 2.29, "r²SCAN": 2.38, "PBEsol": 1.98, "LDA": 1.9, "HSE06": 3.16}, "lattice_constants_A": {"r²SCAN+rVV10": [5.301, 5.137, 5.254], "r²SCAN": [5.342, 5.165, 5.25], "PBEsol": [5.308, 5.138, 5.233], "LDA": [5.252, 5.095, 5.202], "HSE06": [5.337, 5.163, 5.224]}, "what_explains_them_in_r²SCAN+rVV10": {"angles_deg": [90.0, 90.0, 98.9], "volume_per_cation_site_A3": 35.34, "density_g_per_cm3": 5.856, "by_element": {"Sb": {"coordination": 4.6, "bond_A": 2.147, "bader_charge_e": 2.03, "mean_born_charge_e": 4.41, "shift_against_O_pm_per_MV_per_cm": 0.86}, "Zr": {"coordination": 6.7, "bond_A": 2.142, "bader_charge_e": 2.68, "mean_born_charge_e": 5.32, "shift_against_O_pm_per_MV_per_cm": 0.58}, "O": {"coordination": 3.4, "bond_A": 2.143, "bader_charge_e": -1.34, "mean_born_charge_e": -2.67}}, "vacancies'_and_guest_anions'_sites": [{"what": "anion vacancy", "bonded_sites": ["Sb", "Zr", "Zr"], "nearest_dopant_A": 2.1}], "effective_polar_frequency_per_cm": 336, "ions'_part_of_the_permittivity_33": {"linear": 16.8, "between fields of ±1 MV/cm": 16.9}}}}, "changes": {"from": "ZrO2, stress-free", "the polar phase's mean static permittivity": {"r²SCAN+rVV10": 0.9, "r²SCAN": 0.9, "PBEsol": 0.9, "LDA": 1.0, "HSE06": 0.9, "methods_agree_on_the_sign": "yes"}, "the polar phase's e33, in C/m²": {"r²SCAN+rVV10": 0.29, "r²SCAN": 0.28, "PBEsol": 0.23, "LDA": 0.22, "HSE06": 0.27, "methods_agree_on_the_sign": "yes"}, "the polar phase's d33 with its plane clamped, in pm/V": {"r²SCAN+rVV10": 0.47, "r²SCAN": 0.48, "PBEsol": 0.34, "LDA": 0.27, "HSE06": 0.42, "methods_agree_on_the_sign": "yes"}, "the tetragonal phase's mean static permittivity": {"r²SCAN+rVV10": -9.9, "r²SCAN": -17.5, "PBEsol": -10.4, "LDA": -0.7, "HSE06": -15.8, "methods_agree_on_the_sign": "yes"}, "the monoclinic phase's mean static permittivity": {"r²SCAN+rVV10": 1.1, "r²SCAN": 1.0, "PBEsol": 1.2, "LDA": 1.2, "HSE06": 0.9, "methods_agree_on_the_sign": "yes"}}, "r²SCAN+rVV10_structure_of_the_polar_phase": {"cell_A": [[10.596, 0.0, 0.0], [0.0, 10.138, 0.0], [0.0, 0.0, 10.198]], "fractional_positions": {"Sb": "0.9785 0.0036 0.9864; 0.7677 0.5088 0.7452", "Zr": "0.9825 0.9896 0.5024; 0.0175 0.7595 0.7524; 0.0174 0.7560 0.2489; 0.9854 0.4810 0.0016; 0.9866 0.4926 0.5017; 0.0167 0.2617 0.7477; 0.0092 0.2621 0.2666; 0.7616 0.9909 0.7470; 0.7657 0.9905 0.2492; 0.7375 0.7585 0.0032; 0.7320 0.7614 0.4992; 0.7654 0.4903 0.2516; 0.7319 0.2597 0.9964; 0.7313 0.2581 0.5037; 0.4844 0.9903 0.0021; 0.4823 0.9897 0.4995; 0.5147 0.7604 0.7511; 0.5162 0.7559 0.2501; 0.4872 0.4897 0.0020; 0.4842 0.4898 0.4998; 0.5138 0.2577 0.7473; 0.5169 0.2561 0.2512; 0.2645 0.9886 0.7540; 0.2639 0.9874 0.2521; 0.2370 0.7541 0.0022; 0.2333 0.7577 0.5018; 0.2660 0.4948 0.7475; 0.2648 0.4889 0.2479; 0.2485 0.2594 0.9893; 0.2356 0.2551 0.4990", "O": "0.8702 0.8658 0.8816; 0.8819 0.8520 0.6267; 0.8641 0.8558 0.3749; 0.8883 0.8540 0.1242; 0.9404 0.5909 0.8251; 0.8182 0.5924 0.5683; 0.9331 0.5881 0.3222; 0.8172 0.5862 0.0679; 0.8882 0.3271 0.8902; 0.8882 0.3542 0.6225; 0.8652 0.3555 0.3796; 0.8847 0.3518 0.1332; 0.9363 0.0822 0.7992; 0.8135 0.0865 0.5640; 0.9338 0.0876 0.3153; 0.8078 0.0871 0.0625; 0.6135 0.9002 0.8767; 0.6311 0.8946 0.6230; 0.6143 0.8928 0.3741; 0.6372 0.8896 0.1264; 0.6921 0.6846 0.8121; 0.5669 0.6589 0.5693; 0.6832 0.6584 0.3200; 0.5690 0.6584 0.0679; 0.6005 0.3750 0.8858; 0.6248 0.3905 0.6202; 0.6163 0.3927 0.3740; 0.6358 0.3930 0.1269; 0.6847 0.1594 0.8139; 0.5656 0.1549 0.5692; 0.6841 0.1584 0.3205; 0.5638 0.1551 0.0753; 0.3663 0.8553 0.8763; 0.3826 0.8567 0.6265; 0.3650 0.8521 0.3756; 0.3899 0.8554 0.1252; 0.4397 0.5899 0.8200; 0.3188 0.5912 0.5697; 0.4324 0.5859 0.3147; 0.3159 0.5834 0.0699; 0.3646 0.3599 0.8700; 0.3814 0.3544 0.6223; 0.3639 0.3548 0.3721; 0.3870 0.3524 0.1221; 0.4269 0.0949 0.8275; 0.3154 0.0895 0.5739; 0.4309 0.0895 0.3218; 0.3033 0.0866 0.0704; 0.1170 0.8888 0.8798; 0.1326 0.8944 0.6279; 0.1137 0.8904 0.3789; 0.1477 0.8720 0.1362; 0.1874 0.6622 0.8183; 0.0682 0.6579 0.5756; 0.1835 0.6521 0.3275; 0.0733 0.6418 0.0784; 0.1234 0.3979 0.8736; 0.1364 0.3921 0.6236; 0.1157 0.3944 0.3753; 0.1307 0.3580 0.1219; 0.1781 0.1562 0.8249; 0.0659 0.1601 0.5615; 0.1788 0.1560 0.3163"}}, "notes_on_the_results": {"doubts": ["In r²SCAN+rVV10, r²SCAN, PBEsol and HSE06 the tetragonal cell has distorted with the cell's own period, and only 53 to 76% of the Hf and Zr that could have eight bonds keep them. That can halve its permittivity. The other methods are in a less distorted form."]}, "run_times": ["one phase's search with PET-MAD, and its r²SCAN+rVV10 relaxations in our DFT code, 6 runs (95 atoms): 369 to 3,039 s each on 8 vCPUs (AMD EPYC).", "r²SCAN+rVV10 relaxations and responses to fields and strains, for 3 phases, in our DFT code (95 atoms): 3,107 s on 16 vCPUs (AMD EPYC).", "the phases relaxed again in r²SCAN, in our DFT code, with steps from PET-MAD (95 atoms): 235 s on 8 vCPUs (AMD EPYC).", "r²SCAN relaxations and responses to fields and strains, for 3 phases, in our DFT code (95 atoms): 1,930 s on 16 vCPUs (Intel Xeon).", "the phases relaxed again in PBEsol, in our DFT code, with steps from PET-MAD (95 atoms): 175 s on 8 vCPUs (AMD EPYC).", "PBEsol relaxations and responses to fields and strains, for 3 phases, in our DFT code (95 atoms): 1,340 s on 16 vCPUs (AMD EPYC).", "the phases relaxed again in LDA, in our DFT code, with steps from PET-MAD (95 atoms): 190 s on 8 vCPUs (AMD EPYC).", "LDA relaxations and responses to fields and strains, for 3 phases, in our DFT code (95 atoms): 1,041 s on 16 vCPUs (AMD EPYC).", "HSE06 relaxations and responses to fields and strains, for 3 phases, in our DFT code (95 atoms): 368 s on one H200."]}